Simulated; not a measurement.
{"formula": "Ra2BiTaO6", "space_group": "R-3", "property": "spin–orbit splittings at the band edges", "method": {"name": "r²SCAN with spin–orbit coupling", "program": "dft", "known_error": "In our tests on 11 semiconductors with no atom heavier than tellurium, r²SCAN's split-off energies were typically 5% under the measured ones (in Carrier and Wei, arXiv:cond-mat/0403409), while its gaps are usually too narrow, and its spin splittings have had only one test against measurement (Sakano et al., arXiv:1205.3005)."}, "notes": ["The bands, and so the gap, were made self-consistent with spin–orbit coupling, with no atom moved.", "The crystal has an inversion, which with time reversal keeps every level twofold, so no band's spins are split.", "Coordinates of k are in the reciprocal axes of the conventional cell.", "The remaining notes are on the crystal's structure and ground state.", "Nearly all the compounds of Ra from which the hull is built are copies of like elements' compounds, so a missing competing phase is likelier than usual.", "With spin–orbit coupling a gap in r²SCAN is usually too narrow, so it needn't be nearer the real one than the gap without."], "values": {"r²SCAN_gap_without_the_coupling_eV": 3.1, "r²SCAN_gap_with_the_coupling_eV": 2.37, "valence_top_at": "zone-boundary point k = (0, 0, 1.5)", "conduction_bottom_at": "zone-boundary point k = (0.5, 0, 0.5)", "valence_spin_splitting_meV": 0, "valence_spin_splitting_coefficient_α_eV_Å": 0, "conduction_spin_splitting_meV": 0, "conduction_spin_splitting_coefficient_α_eV_Å": 0}, "structure": {"cell": {"a": 6.138, "c": 15.005}, "sites": [["Ra", "6c", 0, 0, 0.2501], ["Bi", "3a", 0, 0, 0], ["Ta", "3b", 0, 0, 0.5], ["O", "18f", 0.0273, 0.4945, 0.2434]], "relaxed_in": "r²SCAN", "starting_structure": "a guess, made by putting other elements into another crystal's structure, with its cell estimated from like compounds, by learned potentials and a fit to DFT's volumes"}, "ground_state": {"method": "r²SCAN", "program": "dft", "energy_above_hull_meV_per_atom": 0, "magnetic_order": "none"}, "notes_on_the_results": {"notes": ["Without the coupling, the conduction edge at the zone-boundary point k = (0.5, 0, 0.5) has three levels within 521 meV. With it, the second pair of levels there lies 1.08 eV higher than the first, and the third 1.30 eV higher. The closest fit to one threefold level has a split-off energy of 1.13 eV. That doesn't count as a value, since levels so far apart may be unrelated, and fit by chance.", "Without the coupling, the valence edge isn't a threefold level that lies clear of the other bands, so it gets no split-off energy.", "The remaining notes are on the crystal's structure and ground state.", "Without spin–orbit coupling, a wide gap in r²SCAN of an oxide of Bi is typically within about 10% of the measured edge of absorption."]}, "run_times": {"this_property": ["r²SCAN+SOC single point with band energies (10 atoms, 4×4×4 k-mesh, with a search for the band edges over many further k-points): 56 s on 16 vCPUs (AMD EPYC)."]}}